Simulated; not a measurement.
{"formula": "La3Ir0.875Nb0.125O7", "space_group": "Cmcm", "property": "random alloy", "of": {"alloy": "La3Ir1-xNbxO7", "x": 0.125}, "method": {"name": "r²SCAN on a special quasirandom cell of 88 atoms, at 0 K and without the entropy of mixing; the gap is HSE06's without spin–orbit coupling, from that cell's highest filled level to its lowest empty one", "program": "The DFT code, and icet 4.0 for the arrangement", "known_error": "In our one test on a magnet of a 4d or 5d metal HSE06's gap was about 2 eV wider than the measured one, and in 44 magnetic insulators of 3d metals it missed by 0.7 eV on average."}, "notes": ["The gap is that of one small arrangement, whose outermost levels may lie on a few atoms, so it can differ in a larger cell.", "In our tests two codes' mixing energies differed by up to 1.3 meV per atom, which here would be 0.13 eV in the interaction parameter.", "Without a U, r²SCAN's gap in a compound with moments on an open d shell can be several times too narrow, or missing.", "HSE06 can hold up the moments of an open d shell, and open a false gap in a compound that is really a metal, or make a real gap far too wide.", "r²SCAN can choose the wrong magnetic order for an end member, or give one to a crystal that really has none.", "Spin–orbit coupling is left out, though it is strong on Ir, and can change or remove the moments, and with them the order and any gap.", "The cell holds a single Nb atom, so it shows an isolated impurity and no clusters.", "The distances are means over each shared site's 6 nearest atoms.", "The formation energy is relative to double hcp La, fcc Ir, bcc Nb and O₂ molecules."], "structure": {"cell": {"a": 11.199, "b": 7.531, "c": 7.635}, "sites": [["La", "4a", 0, 0, 0], ["La", "8g", 0.2215, 0.3124, 0.25], [{"Ir": 0.875, "Nb": 0.125}, "4b", 0, 0.5, 0], ["O", "4c", 0, 0.4146, 0.25], ["O", "8g", 0.1314, 0.0306, 0.25], ["O", "16h", 0.1248, 0.3212, 0.5412]], "relaxed_in": "r²SCAN", "starting_structure": "one between the relaxed La3IrO7 and La3NbO7, both begun in the structure of La3IrO7, which is a calculated one from the Materials Project"}, "values": {"band_gap_eV": 1.68, "mixing_energy_meV_per_atom": -2.9, "interaction_parameter_eV_per_shared_site": -0.297, "formation_energy_eV_per_atom": -2.952, "net_spin_moment_μB_per_atom": null, "mean_sizes_of_spin_moments_in_atomic_spheres_μB": {"Ir": 0.79, "O": 0.07}, "density_g_per_cm3": 7.31, "volume_Å3_per_atom": 14.64, "volume_above_vegards_law_percent": 0.5, "mean_nearest_neighbour_distances_Å": {"Ir–O": 1.99, "Nb–O": 2.0}}, "ground_state": {"method": "r²SCAN", "program": "dft", "energy_above_hull_meV_per_atom": 0}, "notes_on_the_results": {"notes": ["By a learned potential, La3IrO7 would distort in this structure and gain 2 meV per atom. Its energy and volume leave that out, while the alloy's cell was free to distort, so the mixing energy may be too low, and the departure from Vegard's law may be the distortion's.", "By a learned potential, La3NbO7 would distort in this structure and gain 4 meV per atom. Its energy and volume leave that out, while the alloy's cell was free to distort, so the mixing energy may be too low, and the departure from Vegard's law may be the distortion's.", "The cell's spins were started in the antiferromagnetic order that was found for La3IrO7. No other start was tried, so a lower state may exist, and a real alloy's spins may be disordered. The mixing energy is taken from each end member's own lowest state, which for La3NbO7 has no moments.", "The cell's net moment of 0.02 μB per atom doesn't count as a value, since it depends on how this one arrangement shares the atoms between the two directions of spin.", "The structure is the supercell's average, in La3IrO7's symmetry, and the atoms lie up to 0.35 Å from its sites. A learned potential took the relaxation's first steps, and DFT finished it."]}, "run_times": {"this_property": ["r²SCAN single point, 2 runs (22 atoms): 17 s (96 k-points, light settings) and 27 s (36 k-points, spin-polarised) on 4 vCPUs (AMD EPYC).", "r²SCAN single point, 16 runs (spin-polarised): from 9 s (22 atoms, 96 k-points, light settings) to 61 s (44 atoms, 160 k-points) on 16 vCPUs (AMD EPYC), summing to 6.2 min.", "r²SCAN relaxation, 2 runs (spin-polarised): 24 s (44 atoms, 36 k-points, 4 steps) and 33 s (22 atoms, 128 k-points, 8 steps) on 16 vCPUs (AMD EPYC).", "r²SCAN single point with band energies, 3 runs (44 atoms, 160 k-points, spin-polarised): from 72 s (bands at 17 k-points) to 2.2 min (bands at 65 k-points) on 16 vCPUs, summing to 5.0 min.", "r²SCAN single point with band energies (44 atoms, 24 k-points, bands at 12 k-points, spin-polarised): 88 s on 4 vCPUs (Intel Xeon Platinum 8488C).", "r²SCAN+SOC single point with band energies (44 atoms, 24 k-points, bands at 12 k-points): 11 min on 16 vCPUs (AMD EPYC).", "The learned potential PET-MAD, first guess at the structure, which DFT may not use (22 atoms): 14 s on 4 vCPUs (Intel Xeon).", "r²SCAN single point, 3 runs (22 atoms): from 24 s (128 k-points) to 27 s (36 k-points, spin-polarised) on 4 vCPUs (Intel Xeon), summing to 77 s.", "r²SCAN single point (88 atoms, 45 k-points, spin-polarised): 5.2 min on 16 vCPUs (AMD EPYC).", "r²SCAN relaxation, 2 runs: 8 s (22 atoms, 36 k-points, 5 steps) and 6.8 min (88 atoms, 18 k-points, spin-polarised, 6 steps) on 16 vCPUs (Intel Xeon).", "r²SCAN relaxation (22 atoms, 16 k-points, 5 steps): 14 s on 4 vCPUs (Intel Xeon).", "r²SCAN single point with band energies, 5 runs: from 12 s (22 atoms, 36 k-points, bands at 26 k-points) to 22 min (88 atoms, 45 k-points, bands at 87 k-points, spin-polarised) on 16 vCPUs (Intel Xeon), summing to 44 min.", "The learned potential PET-OMat, relaxations of the shaken end members, with the choice of their supercell (88 atoms): 1.9 min on 4 vCPUs (AMD EPYC).", "icet and the learned potential PET-OMat, search for a special quasirandom structure, and its relaxation to start DFT from (88 atoms): 93 s on 4 vCPUs (AMD EPYC).", "r²SCAN relaxation, unconverged (88 atoms, 18 k-points, spin-polarised, 6 steps): 8.1 min on 16 vCPUs (Intel Xeon).", "HSE06 single point with band energies (88 atoms, 6 k-points, bands at 3 k-points, spin-polarised): 5.4 min on 32 vCPUs (AMD EPYC).", "Together these used 27 vCPU-hours.", "Of these, the runs added for a random alloy's supercell (methods run: r²SCAN, a learned potential, HSE06) used 24 vCPU-hours.", "A calculation may also rest on runs that weren't added for it.", "Its runs, timed or not, include those on its pure end members."]}}